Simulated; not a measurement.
{"formula": "Sr2MnO4", "space_group": "I4/mmm", "property": "shifts of the vibrations at Γ with pressure", "method": {"name": "harmonic modes at Γ, from force constants by displacements in r²SCAN+U, in cells with 2% less and more volume, with the shape and atoms relaxed, in the same magnetic order", "program": "The DFT code, with our own scripts for the modes and their slopes", "known_error": "We haven't tested a magnet's slopes against measurement, but in 14 insulators without moments, half of 62 measured slopes, all under 10 cm⁻¹ per GPa, were met within 0.4."}, "notes": ["A Grüneisen parameter is −d ln ν/d ln V, and a slope is that times the frequency over the bulk modulus, both at zero pressure and 0 K.", "In our tests, two codes' Grüneisen parameters differed by up to 0.15 for lines above 170 cm⁻¹, and mostly by up to 0.4 for those from 90 to 150, and none under 90 was compared. For a line near 90 cm⁻¹ that pressure softens fast, they were −5.9 and −4.4.", "Polar modes are taken at their transverse frequencies.", "The magnetic order lowers the symmetry, and so splits some lines. Their means are given.", "The remaining notes are on the crystal's structure and ground state.", "In our tests on oxides, the gap in r²SCAN with a U missed measured ones by 0.5 eV on average, and was about as often too wide as too narrow.", "r²SCAN+U can choose the wrong magnetic order, or give one to a crystal that really has none."], "structure": {"cell": {"a": 3.789, "c": 12.494}, "sites": [["Sr", "4e", 0, 0, 0.3557], ["Mn", "2a", 0, 0, 0], ["O", "4c", 0, 0.5, 0], ["O", "4e", 0, 0, 0.1554]], "relaxed_in": "r²SCAN+U (U = 1.7 eV on Mn)", "starting_structure": "a measured one from the Crystallography Open Database"}, "values": {"highest_mode_slope_cm-1_per_GPa": 5.2, "highest_mode_gruneisen_parameter": 1.35, "least_gruneisen_parameter_of_modes_from_50_cm-1": 1.17, "modes": [{"frequency_cm-1": 132, "symmetry": "Eg", "allowed_in": "Raman", "gruneisen_parameter": 1.8, "slope_cm-1_per_GPa": 1.8, "kinetic_energy_and_motion": "Sr 100%"}, {"frequency_cm-1": 185, "symmetry": "Eu", "allowed_in": "infrared", "gruneisen_parameter": 2.05, "slope_cm-1_per_GPa": 2.8, "kinetic_energy_and_motion": "Sr 40%, Mn 31%, O 29%"}, {"frequency_cm-1": 211, "symmetry": "A1g", "allowed_in": "Raman", "gruneisen_parameter": 1.94, "slope_cm-1_per_GPa": 3.0, "kinetic_energy_and_motion": "Sr 100%"}, {"frequency_cm-1": 222, "symmetry": "A2u", "allowed_in": "infrared", "gruneisen_parameter": 2.55, "slope_cm-1_per_GPa": 4.1, "kinetic_energy_and_motion": "Sr 40%, Mn 30%, O 29%"}, {"frequency_cm-1": 301, "symmetry": "Eg", "allowed_in": "Raman", "gruneisen_parameter": 1.17, "slope_cm-1_per_GPa": 2.6, "kinetic_energy_and_motion": "O 100%"}, {"frequency_cm-1": 303, "symmetry": "Eu", "allowed_in": "infrared", "gruneisen_parameter": 1.73, "slope_cm-1_per_GPa": 3.8, "kinetic_energy_and_motion": "O 99%"}, {"frequency_cm-1": 313, "symmetry": "Eu", "allowed_in": "infrared", "gruneisen_parameter": 3.11, "slope_cm-1_per_GPa": 7.1, "kinetic_energy_and_motion": "O 50%, Mn 49%; stretches Mn–O"}, {"frequency_cm-1": 323, "symmetry": "B2u", "allowed_in": "neither Raman nor infrared", "gruneisen_parameter": 1.27, "slope_cm-1_per_GPa": 3.0, "kinetic_energy_and_motion": "O 100%"}, {"frequency_cm-1": 397, "symmetry": "A2u", "allowed_in": "infrared", "gruneisen_parameter": 1.33, "slope_cm-1_per_GPa": 3.8, "kinetic_energy_and_motion": "Mn 50%, O 50%; stretches Mn–O"}, {"frequency_cm-1": 460, "symmetry": "A2u", "allowed_in": "infrared", "gruneisen_parameter": 1.47, "slope_cm-1_per_GPa": 4.9, "kinetic_energy_and_motion": "O 99%"}, {"frequency_cm-1": 518, "symmetry": "Eu", "allowed_in": "infrared", "gruneisen_parameter": 2.22, "slope_cm-1_per_GPa": 8.4, "kinetic_energy_and_motion": "O 100%; stretches Mn–O"}, {"frequency_cm-1": 531, "symmetry": "A1g", "allowed_in": "Raman", "gruneisen_parameter": 1.35, "slope_cm-1_per_GPa": 5.2, "kinetic_energy_and_motion": "O 100%; stretches Mn–O"}], "bulk_modulus_GPa": 138, "percent_change_of_axes_for_1_percent_of_volume": {"a": 0.32, "c": 0.36}}, "measured": ["Measured: bulk modulus 129 GPa (layered perovskite, quoted from earlier high-pressure experiment)."], "ground_state": {"method": "r²SCAN+U", "program": "dft", "energy_above_hull_meV_per_atom": 0, "magnetic_order": "antiferromagnetic"}, "notes_on_the_results": {"notes": ["A separate calculation of its harmonic spectrum, by frozen waves, found no imaginary mode at its own wavevectors."]}, "run_times": {"this_property": ["r²SCAN+U relaxation in a fixed cell, 6 runs (14 atoms, 200 k-points, spin-polarised): from 10 s (1 step) to 15 s (4 steps) on 16 vCPUs (AMD EPYC), summing to 73 s.", "r²SCAN+U finite-difference Γ-point phonons with their ground state, 3 runs (14 atoms, 128 k-points, spin-polarised): 1.8 to 2.1 min each on 16 vCPUs (AMD EPYC), summing to 5.7 min.", "Together these used 1.8 vCPU-hours."]}}